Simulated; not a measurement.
{"formula": "V2Ru3Pd3", "space_group": "Pmmm", "property": "optical response and colour of a metal", "method": {"name": "r²SCAN", "program": "dft", "known_error": "In our tests on 21 metals, its reflectance near 633 nm missed the measured one by 4 percentage points in the median, but by 19 to 28 in copper, TiN and AuAl₂, and in an earlier test by 38 in VN."}, "notes": ["The spectrum is that of independent particles, without local fields or spin–orbit coupling. The free electrons' damping isn't calculated, but taken as 0.1 eV. The transitions between bands are smeared by 0.1 eV, and their lifetimes, which would smooth peaks and dips, are left out.", "A reflectance is a flat surface's at normal incidence, and the colour is that of its mirror reflection in daylight. They and ε are means over polarisations. The film is free-standing and has that mean ε, and the sunlight is AM1.5G. The sphere is far smaller than the wavelength, and a value for a range is a mean over photon energy.", "The lowest plasmon is taken as the first energy at which ε₁ rises through zero with an ε₂ under 2, or under 5 if that zero is sharp. The strongest peak of energy loss can lie far higher. Over 8 eV ε₁ often grazes zero, so the plasmon can be many eV wide, and another zero could have counted. Its energy hasn't been tested against measurement."], "structure": {"cell": {"a": 3.798, "b": 3.904, "c": 7.428}, "sites": [["V", "2q", 0, 0, 0.2416], ["Ru", "1b", 0.5, 0, 0], ["Ru", "1d", 0.5, 0, 0.5], ["Ru", "1e", 0, 0.5, 0], ["Pd", "1g", 0, 0.5, 0.5], ["Pd", "2t", 0.5, 0.5, 0.2496]], "relaxed_in": "r²SCAN", "starting_structure": "a guess, made by putting other elements into a known structure and scaling its cell"}, "values": {"unscreened_plasma_energy_of_free_electrons_eV": 4.65, "least_unscreened_plasma_energy_over_polarisations_eV": 3.72, "polarisation_of_plasmon_and_onset": "along b", "lowest_plasmon_eV": 9.26, "interband_onset_eV": null, "reflectance_percent": {"450 nm": 73, "550 nm": 72, "633 nm": 72, "650 nm": 72}, "permittivity_at_633_nm": {"ε1": -14, "ε2": 52}, "interband_ε2": {"0.5 eV": 75, "0.75 eV": 81, "1 eV": 81, "1.25 eV": 73, "1.5 eV": 63, "2 eV": 51, "3 eV": 22, "5 eV": 6.4}, "plasmonic_quality_−ε1/ε2_at_633_nm": 0.26, "colour_CIELAB": {"L*": 88, "a*": 0, "b*": -1, "C*": 1}, "sunlight_absorbed_by_an_opaque_piece_percent": 28, "daylight_through_a_10_nm_film_percent": 7, "width_of_hyperbolic_range_eV": 0.0, "absorption_of_a_small_sphere_in_water_um2_per_um3": {"400 to 700 nm": 6.5, "700 to 1350 nm": 2.1}, "mean_interband_ε2_from_800_to_2500_nm": 75}, "ground_state": {"method": "r²SCAN", "program": "dft", "energy_above_hull_meV_per_atom": 113, "magnetic_order": "none"}, "notes_on_the_results": {"notes": ["The free electrons' plasma energy is 4.65 eV (4.7 along a, 5.4 along b and 3.7 along c). The plasmon is given for light polarised along b, where the crystal conducts best. That polarisation's ε₁ first rises through zero at 1.28 eV, but with an ε₂ of 55 that is too damped to count as a plasmon. The lowest zero that is sharp, or has little loss, is the plasmon at 9.26 eV.", "For light polarised along b, the ε₂ of the transitions between bands is already over 1 at 0.3 eV, the lowest energy that is looked at, so no onset is given. A clear window, in which it stays under 1 just above the plasmon, is looked for only where the plasmon lies under 5 eV.", "At 633 nm, depending on the polarisation, it reflects 73% along a, 69% along b and 73% along c, a contrast of 4 points.", "The absorption of a small sphere of it in water has no strong, clear peak between 0.5 and 5 eV, but rises to 66 μm² per μm³ by 5 eV. The sphere's plasmon needs ε₁ near −3.5 and a small ε₂.", "From 0.46 eV to 1.50 eV, ε₁ is negative for one polarisation and positive for another. But to count as hyperbolic it has to be larger in size than ε₂ in both, and no such range is 0.05 eV wide. Within that stretch it comes nearest at 0.59 eV, where ε is 3.7 + 71i along a, −31 + 89i along b and 33 + 93i along c."]}, "run_times": {"this_property": ["r²SCAN single point with independent-particle optics (8 atoms, 512 k-points, 141 bands, k·p interpolation between the k-points): 2.6 min on 4 vCPUs (AMD EPYC)."]}}